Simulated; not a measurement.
{"step": "CH3NC(CH3)(O)NCH3* → Me-amd* + O*", "abbreviations": {"Me-amd": "N,N'-dimethylacetamidinate, C4H9N2"}, "face": "Rh(111)", "about": "Part of a network of reactions for the thermal atomic layer deposition of Rh on itself. The slab was cut from the crystal at rev-vdW-DF2's lattice (a = 3.811 Å), and is 6.6 Å thick, with its lowest 50% of atoms held. In rev-vdW-DF2's tests of this slab with Cl, CO and an adatom, a finer k-mesh than the energies' moved an energy of adsorption by up to 0.01 eV (0.6%), a wider cell (where the site was the same) by 0.04 eV (2.1%), and more held layers by 0.06 eV (3.0%), where the percentages are of those energies' mean size. The clean slab has no moment in rev-vdW-DF2, but r²SCAN+rVV10 has a magnetic state that is 3 meV an atom lower, which isn't used.", "method": "Plane-wave PAW DFT in our DFT code. rev-vdW-DF2 made the structures and vibrations, from starts that learned potentials proposed, and r²SCAN+rVV10, optB88-vdW and RPBE are single points on those structures. optB88-vdW is close kin to rev-vdW-DF2, so their agreement shows little, and RPBE has no dispersion, so it binds large fragments too weakly. A star marks what is adsorbed. Each fragment is alone in its cell on a clean face, where a film that grows is crowded and rough. Energies are electronic, with no zero-point energy unless they say so. The slab is Rh64, with its lowest 32 atoms held, in a cell of 1.01 nm² by 25 Å, with a dipole correction. Its k-mesh is 2×2 shifted for structures and 3×3 shifted for energies, which are extrapolated from a Gaussian smearing of 0.2 eV. Each energy had a search for lower electronic states. rev-vdW-DF2's also tested for a magnet, and the other methods have spin only where it found one. Wavenumbers are with the slab held still, so by the reduced mass the stretch of a bond to one of its atoms is too low, by up to about half where that atom is much the lighter. Reactants and products are each at their lowest found, and apart, from runs that aren't among those timed here. Atoms count as bonded within 1.22 times the sum of their covalent radii plus 0.1 Å, and hollows of different stacking aren't told apart.", "search": "The learned potential PET-MAD began 18 scans and 40 guesses with the bonds half made, and refined the lowest, which it also tried at 24 other places. Another learned potential climbed from 32 copies of the lowest tops. DFT tried 1 of the lowest paths, and a lower one may exist. Moves between sites and conformers are taken to be faster than the step. One calculator jumped between all these structures, which is the likely cause of any warning on its trajectory's energy.", "known_errors": ["Against 15 barriers of small molecules on Ru, Rh, Ir and NiAl, derived from measurements (three are those of functionals that match molecular beams, one of them RPBE), the mean absolute error was 0.41 eV (46% of the mean size) in rev-vdW-DF2, 0.50 (55%) in r²SCAN+rVV10, 0.35 (39%) in optB88-vdW and 0.16 (18%) in RPBE. On average rev-vdW-DF2 put the 7 from the gas 0.56 eV (77%) too low, the 5 splittings on the surface 0.29 eV (31%) too low and the 3 recombinations 0.28 eV (22%) too high. In rev-vdW-DF2, 29 differences between them of over 0.2 eV (0.87 on average) were 58% off, and 86% had the right sign. So rev-vdW-DF2 missed our pass mark (0.2 eV and 25%, with differences under 50% off and 85% right in sign). RPBE met it. Trends between faces are barely tested. No measured case had a halogen, a precursor or a large ligand, or was on Mo or a silicide.", "A random 162 steps were searched again on PET-MAD alone, about three times as hard and from another seed. In rev-vdW-DF2 its top was over 0.1 eV lower (about 14% of a typical barrier) in 24, and that much higher in 11. Only 10 of the lower ones were converged saddles that lead to the products, and those were at most 0.5 eV lower.", "As a test of the program alone, VASP made r²SCAN+rVV10 single points on the same structures for 1099 steps of smaller fragments without spin. Its barriers differed from our DFT code's by a mean 0.004 eV (0.6% of their mean size), and by at most 0.03."], "outcome": "The top is a saddle that was converged on DFT's forces, with a negative curvature along its mode. DFT relaxations from its two sides gave the structures before and after it. Those could stop at 0.05 eV/Å, so either may be a shelf and no true minimum.", "top_above_the_reactants_eV": {"rev-vdW-DF2": 0.49, "r²SCAN+rVV10": 0.53, "optB88-vdW": 0.48, "RPBE": 0.5, "range": "0.05 eV, 10% of their mean size (0.05 eV without RPBE)"}, "reaction_energy_eV": {"rev-vdW-DF2": -0.98, "r²SCAN+rVV10": -0.98, "optB88-vdW": -1.06, "RPBE": -1.31, "range": "0.33 eV, 30% of their mean size (0.08 eV without RPBE)", "signs": "agree"}, "rates": {"about": "By transition-state theory, at kT/h over the highest in free energy of the top and the two sides, with no tunnelling, diffusion or count of equivalent paths. Where two fragments meet, a constant is per site, and is to be multiplied by both coverages. The adsorbate's atoms vibrate harmonically on a rigid slab, with imaginary modes and those under 50 cm⁻¹ raised to that, which understates the entropy of what is loosely bound.", "°C": [200, 300, 400], "forward": {"rev-vdW-DF2_zero_point_change_to_the_top_eV": -0.04, "rev-vdW-DF2_prefactor_over_the_top_at_300_°C_per_s": "2.1e+13", "log10_rate_constant_per_s": {"rev-vdW-DF2": [8.5, 9.4, 10.0], "r²SCAN+rVV10": [8.0, 9.0, 9.7], "optB88-vdW": [8.6, 9.5, 10.1], "RPBE": [8.4, 9.3, 9.9], "range": [0.6, 0.5, 0.4], "range_without_RPBE": [0.6, 0.5, 0.4]}}, "backward": {"rev-vdW-DF2_zero_point_change_to_the_top_eV": -0.04, "rev-vdW-DF2_prefactor_over_the_top_at_300_°C_per_s": "3.7e+11", "log10_rate_constant_per_s": {"rev-vdW-DF2": [-3.7, -1.0, 0.9], "r²SCAN+rVV10": [-4.1, -1.4, 0.5], "optB88-vdW": [-4.4, -1.6, 0.4], "RPBE": [-7.3, -4.0, -1.7], "range": [3.6, 3.0, 2.6], "range_without_RPBE": [0.7, 0.6, 0.5]}}}, "in_rev-vdW-DF2": {"apart": {"CH3NC(CH3)(O)NCH3*": "N to 2 Rh (×2); O to 1 Rh", "Me-amd*": "N to 1 Rh (×2)", "O*": "O to 3 Rh"}, "along_the_path": {"before": {"eV_against_the_top_on_the_structures_mesh": 0.0, "parting_C6–O11_Å": 1.54, "bonded": "N to 1 Rh; O to 2 Rh; N to 2 Rh"}, "top": {"eV_against_the_top_on_the_structures_mesh": 0.0, "parting_C6–O11_Å": 1.62, "bonded": "N to 1 Rh; O to 2 Rh; N to 2 Rh"}, "after": {"eV_against_the_top_on_the_structures_mesh": -1.41, "parting_C6–O11_Å": 3.1, "bonded": "N to 1 Rh; O to 3 Rh; N to 2 Rh"}}, "at_the_top": {"bonds_to_the_slab_Å": {"N5–Rh(s)": [1.99], "O11–Rh(s)": [2.07, 2.07], "N12–Rh(s)": [2.06, 2.16]}, "own_bonds_Å": {"C1–N5": 1.45, "N5–C6": 1.38, "C6–C7": 1.51, "C6–O11": 1.62, "C6–N12": 1.5, "N12–C13": 1.47}, "bader_charge_e": -0.86, "bader_charges_e": {"C1": 0.34, "N5": -0.98, "C6": 0.92, "C7": 0.04, "O11": -0.8, "N12": -0.86, "C13": 0.3}, "work_function_eV": {"clean": 5.43, "with_it": 4.23}, "d_band_centre_of_the_bonded_atoms_when_clean_eV": -1.77, "largest_move_of_a_slab_atom_Å": 0.2, "wavenumbers_cm-1": "227i 82 119 129 147 183 226 244 252 288 308 333 371 401 423 476 515 570 606 728 864 1002 1012 1053 1060 1071 1094 1115 1162 1278 1350 1376 1382 1389 1403 1411 1414 1435 1450 2824 2831 2906 2929 2955 2962 2979 3035 3062", "structure_Å": "C1 0.00 0.00 2.83; H2 -0.22 1.01 2.45; H3 0.32 0.09 3.88; H4 -0.95 -0.58 2.80; N5 1.04 -0.58 2.01; C6 1.68 -1.74 2.40; C7 1.57 -2.13 3.86; H8 2.05 -3.10 4.04; H9 0.51 -2.23 4.12; H10 2.03 -1.37 4.52; O11 1.04 -3.02 1.66; N12 3.04 -1.79 1.78; C13 4.10 -2.27 2.68; H14 4.22 -1.57 3.52; H15 5.07 -2.28 2.14; H16 3.91 -3.29 3.06; Rh(s) 1.00 -0.47 0.02; Rh(s) -0.30 -2.87 0.08; Rh(s) 2.47 -2.96 0.17; Rh(s) 3.72 -0.59 0.11"}}, "run_times": ["a search for a fragment's poses with the learned potential PET-MAD (80 atoms): 590 s on 16 vCPUs (AMD EPYC).", "a search for a step's saddles with the learned potential PET-MAD (80 atoms): 2,745 s on 16 vCPUs (Intel Xeon).", "rev-vdW-DF2 search for a saddle and its ends in our DFT code, with the learned potential PET-MAD choosing the steps (80 atoms): 970 s on 16 vCPUs (Intel Xeon).", "rev-vdW-DF2 relaxation of a slab in our DFT code (64 atoms): 27 s on 16 vCPUs (AMD EPYC).", "rev-vdW-DF2 single point on a slab in our DFT code, with a search for lower electronic states, 3 runs (64 to 80 atoms): 18 to 455 s each on 16 vCPUs (AMD EPYC, Intel Xeon).", "r²SCAN+rVV10 single point on a slab in our DFT code, with a search for lower electronic states, 2 runs (64 to 80 atoms): 101 to 368 s each on 16 vCPUs (AMD EPYC, Intel Xeon).", "optB88-vdW single point on a slab in our DFT code, with a search for lower electronic states, 2 runs (64 to 80 atoms): 40 to 112 s each on 16 vCPUs (AMD EPYC, Intel Xeon).", "RPBE single point on a slab in our DFT code, with a search for lower electronic states, 2 runs (64 to 80 atoms): 29 to 77 s each on 16 vCPUs (AMD EPYC).", "searches for saddles and their ends with a learned potential, and not DFT (80 atoms): 24 s on one shared H100.", "rev-vdW-DF2 force constants of an adsorbate by finite differences in our DFT code, 3 runs (80 atoms): 551 to 1,073 s each on 16 vCPUs (AMD EPYC, Intel Xeon)."]}